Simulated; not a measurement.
{"formula": "MgZn2F6", "space_group": "P4_2/mnm", "property": "surface energy and band edges", "of": {"face": "(1 0 0)", "termination": "3 F, with MgZn2 at 0.92 Å beneath it as cut"}, "method": {"name": "r²SCAN on a slab, with HSE06 for the band edges that are marked so", "program": "dft", "known_error": "In our tests on ten faces, ionisation energies were on average 0.4 eV off in HSE06 and 0.8 in r²SCAN, and up to 1.1 and 1.7 too low (MgO), and seven faces' affinities 0.3 and 0.4 eV off on average, and up to 0.9 and 1.2; the surface energy is untested."}, "notes": ["The band edges are the crystal's own, and leave out the face's states in the gap.", "The cut breaks 9.2 Zn–F (2.02 Å) and 4.6 Mg–F (1.98 Å) bonds per nm², for the two new faces together.", "The slab is bare and stoichiometric. A learned potential (PET-OMat) chose its cut and starting positions, from which r²SCAN relaxed it, with its middle held. A reconstruction may have been missed.", "The remaining notes are on the crystal's structure and ground state.", "The gap of a halide in r²SCAN is typically 25 to 35% too narrow, by our tests."], "values": {"surface_energy_J_per_m2": 0.72, "ionisation_energy_eV": 9.34, "electron_affinity_eV": 4.17, "ionisation_energy_hse06_eV": 10.72, "electron_affinity_hse06_eV": 3.75, "gap_at_face_eV": 4.89, "filled_surface_states_above_valence_top_eV": 0.29, "tensile_surface_stress_averaged_over_directions_N_per_m": 0.8, "outer_atoms_move_out_from_slab_middle_A": {"F": 0.07}}, "structure": {"cell": {"a": 4.677, "c": 9.3}, "sites": [["Mg", "2a", 0, 0, 0], ["Zn", "4e", 0, 0, 0.3336], ["F", "4f", 0.2996, 0.2996, 0], ["F", "8j", 0.3046, 0.3046, 0.3365]], "relaxed_in": "r²SCAN", "starting_structure": "a calculated one from the Alexandria database", "slab": {"atoms": 90, "thickness_A": 23.4, "surface_cell": {"a": 4.68, "b": 9.3, "gamma": 90.0}}}, "ground_state": {"method": "r²SCAN", "program": "dft", "energy_above_hull_meV_per_atom": 2, "magnetic_order": "none"}, "run_times": {"this_property": ["The learned potential PET-OMat, first guess at the structure, which DFT may not use (18 atoms): 10 s on 4 vCPUs (Intel Xeon).", "The learned potential PET-OMat, screening and relaxations of candidate slabs, 3 runs (at most 128 atoms): from 55 s (1 face) to 6.7 min (13 faces) on 16 vCPUs (AMD EPYC), summing to 9.4 min.", "r²SCAN relaxation in a fixed cell, 6 runs (cell with vacuum): from 16 s (36 atoms, 16 k-points, 4 steps) to 68 s (108 atoms, 6 k-points, 5 steps) on 16 vCPUs, summing to 3.5 min.", "r²SCAN single point, 5 runs (cell with vacuum): from 12 s (54 atoms, 25 k-points) to 58 s (90 atoms, 15 k-points) on 16 vCPUs, summing to 2.9 min.", "r²SCAN single point, 7 runs: from 7 s (18 atoms, 75 k-points) to 45 s (72 atoms, 4 k-points, cell with vacuum) on 4 vCPUs (Intel Xeon), summing to 2.6 min.", "r²SCAN single point with band energies, 3 runs (cell with vacuum): from 40 s (54 atoms, 25 k-points, bands at 17 k-points) to 2.5 min (90 atoms, 15 k-points, bands at 18 k-points) on 16 vCPUs (Intel Xeon), summing to 5.1 min.", "r²SCAN single point with band energies, 2 runs (18 atoms, bands at 1 k-point): 8 s (32 k-points) and 9 s (75 k-points) on 4 vCPUs (Intel Xeon).", "HSE06 single point with band energies (18 atoms, 32 k-points, bands at 2 k-points): 15 s on 16 vCPUs (AMD EPYC).", "HSE06 single point, 3 runs (cell with vacuum): from 24 s (36 atoms, 9 k-points) to 2.0 min (72 atoms, 4 k-points) on 16 vCPUs, summing to 4.4 min.", "Together these used 7.0 vCPU-hours.", "These runs were for 3 cuts of its faces together."]}}